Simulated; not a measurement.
{"formula": "Li8CoO6", "space_group": "P6_3cm", "property": "effective masses", "method": {"name": "r²SCAN+U without spin–orbit coupling or phonons, as the bare bands' conductivity masses, averaged over each edge's carriers at 300 K", "program": "The DFT code and BoltzTraP2 26.3.1"}, "notes": ["A carrier's mass is the harmonic mean over directions.", "The distance to the next band is the least at one k-point, among the states within 0.1 eV of the edge.", "A density-of-states mass is that of one band with both spins which would hold as many carriers.", "The moments are held in their order, which a real crystal may have lost at 300 K. Another order, even of nearly the same energy, can halve or double a heavy mass.", "These masses can depend strongly on the U, and with the same U two codes differed by a quarter in one of our tests. Real carriers in such a crystal may hop as small polarons, which are left out.", "The remaining notes are on the crystal's structure and ground state.", "In our tests on oxides, the gap in r²SCAN with a U missed measured ones by 0.5 eV on average, and was about as often too wide as too narrow.", "r²SCAN+U can choose the wrong magnetic order, or give one to a crystal that really has none."], "caution": "Some of these results are doubtful; see the notes after them.", "structure": {"cell": {"a": 5.475, "c": 10.711}, "sites": [["Li", "4b", "1/3", "2/3", 0], ["Li", "6c", 0.3135, 0, 0.139], ["Li", "6c", 0.3912, 0, 0.7788], ["Co", "2a", 0, 0, 0.4106], ["O", "2a", 0, 0, 0.2395], ["O", "4b", "1/3", "2/3", 0.1902], ["O", "6c", 0.3123, 0, 0.9575]], "relaxed_in": "r²SCAN+U (U = 2.3 eV on Co)", "starting_structure": "a calculated one from the Materials Project"}, "values": {"electron_mass_mₑ": 41, "electron_masses_by_direction_mₑ": {"in the ab plane": 40, "along c": 43}, "electron_density_of_states_mass_mₑ": 22, "effective_density_of_conduction_states_at_300_K_per_cm3": 2.6e+21, "conduction_bottom_at": "M", "distance_to_the_next_conduction_band_of_its_spin_eV": 0.0, "distance_to_the_conduction_bottom_of_the_other_spin_eV": 3.71, "hole_mass_mₑ": 5.6, "hole_masses_by_direction_mₑ": {"in the ab plane": 4.6, "along c": 9.4}, "hole_density_of_states_mass_mₑ": 7.3, "effective_density_of_valence_states_at_300_K_per_cm3": 5e+20, "valence_top_at": "Γ", "distance_to_the_next_valence_band_of_its_spin_eV": 0.0, "distance_to_the_valence_top_of_the_other_spin_eV": 0.01}, "ground_state": {"method": "r²SCAN+U", "program": "dft", "energy_above_hull_meV_per_atom": 26, "magnetic_order": "ferromagnetic", "kind_of_order_is_decided_in_this_method": false}, "notes_on_the_results": {"notes": ["Two bands of one spin meet at the valence top.", "The gap of these bands, 1.48 eV, is well under HSE06's, 2.64, but HSE06 can overstate the gaps of such compounds, so either may be the nearer.", "The remaining notes are on the crystal's structure and ground state.", "Learned potentials relaxed some other structures of this formula and put them higher, and DFT didn't calculate them, so one may still be lower."], "on_the_method": {"known_error": "We have no test on magnets or on bands as narrow as its electrons' and holes', whose masses depend strongly on the functional and the U, and whose real carriers often hop as small polarons."}}, "run_times": {"this_property": ["r²SCAN+U single point with band energies, 5 runs (30 atoms, 192 k-points, spin-polarised): from 24 s (bands at 30 k-points) to 1.9 min (bands at 320 k-points) on 16 vCPUs (AMD EPYC), summing to 5.4 min.", "BoltzTraP2, band interpolation and Boltzmann transport (30 atoms, 20 bands, 139 irreducible k-points): 8 s on 4 vCPUs (Intel Xeon).", "Together these used 87 vCPU-minutes."]}}